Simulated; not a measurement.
{"formula": "MoN2", "space_group": "P6_3/mmc", "property": "effective masses", "method": {"name": "r²SCAN without spin–orbit coupling or phonons, as the bare bands' conductivity masses, averaged over each edge's carriers at 300 K", "program": "The DFT code and BoltzTraP2 26.3.1", "known_error": "In our tests against HSE06 with spin–orbit coupling, r²SCAN's mean masses were 8% off for the electrons of 12 semiconductors and 13% off for the holes of nine, which were mostly too light."}, "notes": ["A carrier's mass is the harmonic mean over directions.", "The distance to the next band is the least at one k-point, among the states within 0.1 eV of the edge.", "The remaining notes are on the crystal's structure and ground state.", "The gap in r²SCAN is typically 20 to 30% too narrow, by our tests."], "caution": "Some of these results are doubtful; see the notes after them.", "structure": {"cell": {"a": 2.912, "c": 7.715}, "sites": [["Mo", "2c", "1/3", "2/3", 0.25], ["N", "4e", 0, 0, 0.0893]], "relaxed_in": "r²SCAN", "starting_structure": "a calculated one from the Open Quantum Materials Database"}, "values": {"electron_mass_mₑ": 1.2, "electron_masses_by_direction_mₑ": {"in the ab plane": 1.4, "along c": 0.97}, "electron_density_of_states_mass_mₑ": 4.7, "effective_density_of_conduction_states_at_300_K_per_cm3": 2.5e+20, "conduction_bottom_at": "Γ", "distance_to_the_next_conduction_band_eV": 0.0, "hole_mass_mₑ": 0.51, "hole_masses_by_direction_mₑ": {"in the ab plane": 0.53, "along c": 0.47}, "hole_density_of_states_mass_mₑ": 1.3, "effective_density_of_valence_states_at_300_K_per_cm3": 3.5e+19, "valence_top_at": "H", "distance_to_the_next_valence_band_eV": 0.0}, "ground_state": {"method": "r²SCAN", "program": "dft", "energy_above_hull_meV_per_atom": 32, "magnetic_order": "none"}, "notes_on_the_results": {"notes": ["Two bands meet at the conduction bottom.", "Two bands meet at the valence top.", "HSE06 puts the conduction bottom at H, so the electrons' masses may differ from these."]}, "run_times": {"this_property": ["r²SCAN single point with band energies, 5 runs (6 atoms, 192 k-points): from 5 s (bands at 96 k-points) to 8 s (bands at 320 k-points) on 4 vCPUs (AMD EPYC), summing to 34 s.", "BoltzTraP2, band interpolation and Boltzmann transport (6 atoms, 4 bands, 508 irreducible k-points): 18 s on 4 vCPUs (AMD EPYC).", "Together these used 3.5 vCPU-minutes."]}}